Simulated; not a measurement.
{"formula": "ScTiFeSi2", "space_group": "C2/m", "property": "plasma frequency and Fermi velocity", "method": {"name": "r²SCAN", "program": "The DFT code and BoltzTraP2 26.3.1", "known_error": "In our tests on 28 metals, its plasma frequencies missed the measured ones by 13% in the median and were mostly too high, most of all in the magnets Fe and FeSn, at 1.7 and 2.6 times the measured."}, "notes": ["BoltzTraP2 interpolated the bands from 404 irreducible k-points. The sums over the Fermi surface are at 300 K, without spin–orbit coupling. The plasma frequency is Drude's, unscreened. All electrons are taken to have one mean free path λ, which isn't calculated. Correlations that make electrons heavier are left out.", "These are the figures of the magnetic order that is given, and can change much with that order.", "The remaining notes are on the crystal's structure and ground state.", "r²SCAN puts the magnetic metals Cr, Fe and Co too low in energy beside many of their compounds, so one that has been made can seem unstable, most of all where that element is among its competing phases.", "r²SCAN can give a metal moments that are too large, or that the real one lacks, and can choose the wrong order."], "values": {"plasma_frequency_eV": 1.93, "rms_fermi_velocity_1e5_m_per_s": 1.8, "resistivity_times_mean_free_path_1e-16_ohm_m2": 25.6, "lowest_plasma_frequency_eV": 1.59, "highest_plasma_frequency_eV": 2.17, "resistivity_times_mean_free_path_along_best_axis_1e-16_ohm_m2": 20.5, "resistivity_times_mean_free_path_along_worst_axis_1e-16_ohm_m2": 33.9}, "structure": {"cell": {"a": 9.524, "b": 3.915, "c": 9.31, "beta": 119.56}, "sites": [["Sc", "4i", 0.0061, 0, 0.1786], ["Ti", "4i", 0.1768, 0, 0.5982], ["Fe", "4i", 0.2795, 0, 0.1293], ["Si", "4i", 0.3495, 0, 0.9251], ["Si", "4i", 0.4795, 0, 0.6174]], "relaxed_in": "r²SCAN", "starting_structure": "a calculated one from the Open Quantum Materials Database"}, "ground_state": {"method": "r²SCAN", "program": "dft", "energy_above_hull_meV_per_atom": 93, "magnetic_order": "antiferromagnetic"}, "notes_on_the_results": {"notes": ["The plasma frequency is 2.17 eV at 6° from the normal to the bc plane, 1.97 along b and 1.59 at 6° from c, with a root mean square of 1.93. On their own k-mesh, these sums have 0.66 states per eV and atom at the Fermi level.", "The resistivity times λ is 20.5 × 10⁻¹⁶ Ω m² at 6° from the normal to the bc plane, 25.6 along b and 33.9 at 6° from c, with a harmonic mean of 25.6."]}, "run_times": {"this_property": ["r²SCAN single point with band energies, 3 runs (10 atoms, 675 k-points, spin-polarised): from 42 s (bands at 404 k-points) to 98 s (bands at 148 k-points) on 16 vCPUs, summing to 3.7 min.", "BoltzTraP2, band interpolation and Boltzmann transport, 2 runs (10 atoms, 10 bands): 4 s (148 irreducible k-points) and 4 s (404 irreducible k-points) on 4 vCPUs (AMD EPYC).", "Together these used 60 vCPU-minutes."]}}